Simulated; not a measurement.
{"formula": "SnSe", "space_group": "Pnma", "property": "point defect", "of": {"defect": "Sn on Se's site"}, "method": {"name": "HSE06 supercell at one k-point, with the atoms relaxed from where r²SCAN+rVV10 left them after a search in PBEsol, and corrected for its size, with r²SCAN+rVV10's changes of energy in a larger supercell of 96 atoms", "program": "VASP 6.6.1, with our DFT code for the band gap and the permittivities, and pydefect 0.10.1 for the correction", "known_error": "This sort of defect wasn't checked systematically, but donors' levels deeper than 0.1 eV were 0.3 eV from measured ones on average, and anion vacancies' 0.5 eV; those tests had no larger supercell and no relaxation in the hybrid."}, "notes": ["Charges from +2 to −2 were calculated, in a supercell of 48 atoms whose images lie 10.0 Å apart. There, at one mean-value k-point, away from Γ, VASP relaxed 38 defect structures with PBEsol, and then, with r²SCAN+rVV10, the best at each charge that the defect held. A relaxation stops, often at its first step in the second functional, once it is predicted to gain under 4 meV more in the first or 8 meV in the second, and that gain is counted. One that runs out of steps may have up to 50 meV left. The size correction (after Kumagai and Oba) uses a static permittivity of 26 to 37 by axis.", "Only the nearest neighbours are listed, so longer bonds may be left out."], "caution": "Some of these results are doubtful; see the notes after them.", "structure": {"cell": {"a": 11.528, "b": 4.121, "c": 4.577}, "sites": [["Sn", "4c", 0.1179, 0.25, 0.1162], ["Se", "4c", 0.3536, 0.25, 0.0145]], "relaxed_in": "r²SCAN+rVV10", "starting_structure": "a calculated one from the Materials Project"}, "values": {"host_band_gap_eV": 1.04, "stable_charges": null, "transition_levels": [{"charges": "+2/0", "above_valence_band_eV": null, "below_conduction_band_eV": null}, {"charges": "0/-1", "above_valence_band_eV": 0.6, "below_conduction_band_eV": 0.45}, {"charges": "-1/-2", "above_valence_band_eV": 0.73, "below_conduction_band_eV": 0.31}], "capture_of_a_carrier": {"charge_before": -1, "captures": "hole", "zero_phonon_line_eV": 0.6, "relaxation_energy_eV": 0.16, "mean_phonon_energy_meV": 12, "huang_rhys_factor": 13.6, "classical_barrier_to_nonradiative_capture_eV": 0.31, "emission_peak_if_radiative_eV": 0.44, "emission_width_at_300_K_eV": 0.21}}, "ground_state": {"method": "r²SCAN+rVV10", "program": "our DFT code", "energy_above_hull_meV_per_atom": 0, "magnetic_order": "none"}, "notes_on_the_results": {"notes": ["VASP then relaxed the perfect cell and five of the defect's structures in HSE06, on the same lattice but without dispersion forces. The perfect cell's atoms moved by up to 0.02 Å, which gained 0.01 eV, and the defect's structures were given the same moves beforehand. The valence-band top is the perfect cell's highest level, moved by r²SCAN's step from its k-point to the true top, and the gap of 1.0 eV is HSE06's by our DFT code. These values leave out spin–orbit coupling, which narrows the ground state's gap by 0.03 eV.", "A carrier that is widely spread in r²SCAN isn't shown to be localised in the hybrid. In so small a cell its exchange with itself and the size correction then make its level too deep, so that isn't settled.", "With r²SCAN+rVV10, VASP also relaxed the states that are stable or nearly so in a larger supercell, of 96 atoms whose images lie 14.7 Å apart, and corrected them likewise. That changed their energies by +0.07 eV at +2, +0.11 eV at +1, +0.06 eV at 0, −0.03 eV at −1 and −0.07 eV at −2. HSE06 wasn't run in that cell, and its energies at those charges are given the same changes.", "As the Fermi level rises through the gap, the defect's charge seems to go from +2 to 0, then −1, then −2. (+2/0) isn't settled, and came out 0.36 eV above the valence-band top and 0.69 eV below the conduction-band bottom. It takes more than one electron at once, but there the charge +1 lies 0.08 eV higher, so near that a negative U isn't shown. (0/−1) lies 0.60 eV above the valence-band top and 0.45 eV below the conduction-band bottom. (−1/−2) lies 0.73 eV above the valence-band top and 0.31 eV below the conduction-band bottom.", "Counting from the valence-band top, the study from r²SCAN+rVV10's energies, in the same gap, has (+2/+1) at 0.15 eV; (+1/0) at 0.21 eV; (0/−1) at 0.53 eV; (−1/−2) at 0.71 eV.", "At a charge of −2, it has 6 Sn at 2.85 to 3.28 Å, where Se had 4 Sn at 2.75 to 3.48 Å. At a charge of −1, with one unpaired electron, it has 6 Sn at 2.88 to 3.39 Å, where Se had 4 Sn at 2.75 to 3.48 Å. At a charge of 0, it has 6 Sn at 2.89 to 3.44 Å, where Se had 6 Sn at 2.75 to 3.48 Å. At a charge of +2, it has 1 Se at 2.87 Å and 5 Sn at 2.95 to 3.39 Å, where Se had 5 Sn at 2.75 to 3.45 Å, and lies 0.6 Å off the site.", "The defect's own relaxation in HSE06 gained 0.02 eV at +2, 0.01 eV at +1, 0.01 eV at 0, 0.01 eV at −1 and 0.02 eV at −2.", "At a charge of −1 the defect can capture a hole from the valence-band top, which frees 0.60 eV. The atoms then move, by 3.9 amu^½ Å in mass-weighted distance, and give 0.16 eV to phonons, so the emission peaks at 0.44 eV. Of that relaxation, 0.05 eV is the correction for the cell's size, mostly for the ions' polarisation beyond it. The motion and its forces are only those within the cell. By the forces that set off that motion, the phonons' mean energy is 12 meV, and so the Huang–Rhys factor is 14. That makes the band 0.10 eV wide at half its height in the cold, and 0.21 eV at 300 K. The two states' parabolas cross 0.31 eV up, which is the classical barrier to capture without light. Any error in HSE06's gap passes into these energies. Stiff modes rule the phonons' mean energy, so the Huang–Rhys factor is a lower bound. In our one test, HSE06 put the emission of C in GaN 0.6 eV too low.", "The charge −1 is stable by only 0.07 eV, which is within this method's error, so it may not be stable at all.", "The remaining notes are on the crystal's structure and ground state.", "At its size, the gap in r²SCAN+rVV10 is typically 20 to 40% too narrow, by our tests, and can be under half the real one."]}, "run_times": {"this_property": ["Our DFT code, r²SCAN single point, 2 runs (8 atoms): 13 s (192 k-points) and 19 s (48 k-points) on 4 vCPUs.", "Our DFT code, r²SCAN single point with band energies, 4 runs (8 atoms): from 7 s (96 k-points, bands at 4 k-points) to 11 s (48 k-points, bands at 50 k-points) on 4 vCPUs, summing to 35 s.", "Our DFT code, HSE06 single point with band energies (8 atoms, 72 k-points, bands at 7 k-points): 93 s on 16 vCPUs (AMD EPYC).", "Our DFT code, r²SCAN DFPT Γ-point phonons, permittivity and Born charges with their ground state (8 atoms, 100 k-points, 440-point k-mesh for the density and further k-points of its own for the field's response): 1.7 min on 16 vCPUs (AMD EPYC).", "pydefect, finite-size charge corrections, 36 runs: 2 to 3 s each on 4 vCPUs, summing to 77 s.", "Its runs, timed or not, include those on the perfect crystal, and the semilocal search for the defect's structures."]}}